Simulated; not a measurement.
{"formula": "CaAl2Ge2", "space_group": "P-3m1", "property": "electron–phonon coupling and superconductivity", "method": {"name": "An attempt at harmonic phonons and their coupling to the electrons by linear response in r²SCAN, without spin–orbit coupling, and then at the isotropic Eliashberg equations, with an assumed μ* of 0.13, the conventional value (arXiv:cond-mat/9604124), which we take at the phonons' root mean square energy", "program": "dft"}, "notes": ["The DFT code relaxed the crystal again in r²SCAN, where its volume is the same. Linear response gave its harmonic phonons and their coupling to the electrons, on a mesh that stands for a supercell 13 Å wide. The electrons' smearing of 0.4 eV, with which the phonons were calculated, can hide a weak charge-density wave. For the sums over the Fermi surface, the phonons and their coupling were interpolated onto a much denser mesh."], "caution": "Some of these results are doubtful; see the notes after them.", "structure": {"cell": {"a": 4.17, "c": 7.148}, "sites": [["Ca", "1a", 0, 0, 0], ["Al", "2d", "1/3", "2/3", 0.3722], ["Ge", "2d", "1/3", "2/3", 0.7386]], "relaxed_in": "r²SCAN", "starting_structure": "a measured one from the Crystallography Open Database"}, "values": {"electron_phonon_coupling_lambda": null, "superconducting_temperature_K": null}, "ground_state": {"method": "r²SCAN", "program": "dft", "energy_above_hull_meV_per_atom": 0, "magnetic_order": "none"}, "notes_on_the_results": {"notes": ["No value is given. It is a semimetal or a poor metal, with a plasma energy of 0.9 eV in r²SCAN, whose few carriers depend too much on the functional and the mesh.", "The run's numbers follow all the same. They may be far off.", "Coupling: λ = 0.10, with 0.06 states per eV per atom at r²SCAN's Fermi level. The phonons that couple have a logarithmic mean of 15.3 meV and a root mean square of 21.9 meV, so λ⟨ω²⟩ = 46 meV². That product goes inversely as the mass of the atoms that move, so it weighs light atoms most, and compares the strength of scattering only between crystals of like masses. The highest phonon is 43.1 meV.", "Phonons under 14.4 meV give half of λ. By wavevector, the 3% of the zone that couples most strongly gives half. The three lowest of the 15 branches give 54%. By the atoms that move, Ca gives 0.02, Al gives 0.03 and Ge gives 0.05.", "Transition: the isotropic Eliashberg equations give none down to 0.1 K with an assumed repulsion of μ* = 0.13, or even 0.10.", "The coupling makes the electrons 1 + λ = 1.10 times as heavy, and with that their heat capacity over the temperature is γ = 0.72 mJ/(mol K²) per formula unit. The bands alone give a plasma energy of E = 0.9 eV and a Fermi speed of v = 0.33 × 10⁶ m/s, in the mean over directions. With no isotropic transition, no gap, penetration depth or coherence length is given.", "With an eighth of the points on the mesh for the Fermi surface, λ comes out 10% higher. The density of states on the mesh for the Fermi surface is 9% below the converged one, so λ is probably about as much too low. The figure that is given for the states at the Fermi level is the converged one, and not the mesh's. The phonons' own mesh wasn't refined. At q = (0.5, 0, 0) and q = (0.5, 0, 0.5) in the reciprocal axes of the cell that is given, where a distortion would double the primitive cell, the phonons are merely interpolated, so an instability there could be missed.", "The remaining notes are on the crystal's structure and ground state.", "The ground state's bands, in r²SCAN, touch or overlap only slightly, and that functional can close a real gap."], "on_the_method": {"known_error": "In our tests on 39 superconductors it gave 0.3 to 5.5 times the measured transition temperature, and typically 1.3 times, on 20 its λ was typically 1.5 times the value inferred from experiment, and a few metals that hardly superconduct, or don't, got transitions of up to 12 K. Those runs had passed the checks that this one failed."}}, "run_times": {"this_property": ["r²SCAN single point, 2 runs (5 atoms): 4 s (144 k-points) and 9 s (972 k-points) on 4 vCPUs (AMD EPYC).", "r²SCAN relaxation (5 atoms, 450 k-points, 2 steps): 11 s on 4 vCPUs (AMD EPYC).", "r²SCAN DFPT electron–phonon coupling with its ground state, Boltzmann resistivity and Eliashberg equations (5 atoms, 486 k-points, 18-point q-mesh, 9,216-point fine k- and q-mesh): 16 min on 60 vCPUs (Intel Xeon).", "Together these used 16 vCPU-hours."]}}